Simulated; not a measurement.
{"material": "amorphous Ga₀.₆Al₀.₄O₁.₅ on monolayer MoS₂", "family": "amorphous insulators on monolayer channels", "design": {"channel": "MoS2", "host": "Ga", "guest": "Al", "share": 0.4, "nitrogen": 0}, "what": "one periodic stack of amorphous Ga₀.₆Al₀.₄O₁.₅ and monolayer MoS₂, with two interfaces", "formula": "Al22Ga32Mo12H8O85S24", "method": "A stack is periodic, with one perfect trigonal prismatic sheet of 12 formula units between the two faces of a film of the insulator. The film was melted and quenched alone by the learned potential PET-MAD, with every mass set to 25 u, and four hydrogens on each face, which extra anions balance (two H₂O in an oxide). Restraints kept it within 21 Å, the anions apart, and each hydrogen on an anion near its face. That potential, with D3's dispersion, laid the sheet on the film and set the stack's height. Then r²SCAN+rVV10 relaxed its atoms for up to about eight steps at Γ, and r²SCAN at one other k-point lined up the sheet and the film's middle by the potentials at their atoms. The insulator's edges are medians over 6 cells of the glass alone, which PET-MAD quenched and r²SCAN relaxed. They are from PBE0 with 1/ε∞ of exact exchange, in one snapshot of PET-MAD's zero-point and 300 K vibrations. The sheet is cut from the 2H crystal, as r²SCAN+rVV10 relaxes that. Its edges are the free sheet's in HSE06, each moved as spin–orbit coupling moves r²SCAN's. The code is our DFT code, but for the crystal, the spin–orbit shifts and the glass's ε∞, which are VASP's.", "check_against_measurements": {"summary": "This method failed its check, against 20 barriers for holes by photoemission on MoS₂ and WS₂ of one or more layers. A change of insulator was 1.31 eV off (root mean square), where 0.5 was allowed and predicting no change gives 1.28. The values were 1.0 eV off, and the worst, one each of TiO₂ and ZnO, 2.5 eV. Three changes of channel on silica were 0.95 eV off, against 0.57. Six conduction edges by internal photoemission were from 0.4 eV too low to 1.4 eV too high. These figures are from before hydrogen was tethered to the anions in the melt. The channel's gap, which the barrier for electrons subtracts, is unchecked, as are the density, the permittivity and the bonds.", "properties": {}}, "caveats": ["The barriers rest on the dipoles of the film's faces, which the potential and the assumed amount of hydrogen set, and the standard errors leave that out. The potential feels no long-range field, and nothing keeps a film unpolarised. So a stack's barriers are for the film's middle, between faces whose own can differ by 2 eV. An insulator that is grown on a sheet may meet it quite differently, and its screening of the sheet's gap isn't included.", "A stack has a gap if r²SCAN gives it over 0.3 eV at its one k-point. The others are averaged in, and the mean is unsound if they are the majority.", "By our own rule, a cell is partly crystallised if its cations' strongest Bragg peak is over half a perfect crystal's. Glassy ones have 0.15 to 0.4 of it, and some lie between.", "The hybrid's gaps of these glasses can miss those of real films by about 2 eV either way. Silica's is 9.9 eV against a measured 8.9 (Afanas'ev and Stesmans, 2000).", "The quick quench leaves defects in some films, such as molecules of water, or silicon with under four anions."], "this_stack": {"electron_barrier_ev": 0.759, "hole_barrier_ev": 2.536, "r2scan_gap_at_one_k_point_ev": 2.066}, "mean_of_all_stacks": {"electron_barrier_ev": 0.703, "hole_barrier_ev": 2.592, "percent_with_a_gap": 100.0}, "partly_crystallised": false, "strongest_bragg_peak_of_the_cations": 0.213, "closest_pair_across_without_hydrogen": {"atoms": "S–Ga", "angstrom": 2.58}, "hydrogens_on_no_anion": 0, "oxygens_with_two_or_more_hydrogens": 1, "quench_ps": 14.7, "structure_from_learned_potential": {"lattice_angstrom": [[11.0, 0.0, 0.0], [-5.5, 9.526, 0.0], [0.0, 0.0, 25.512]], "sites_fractional": [["Mo", 0.1667, 0.6655, 0.0531], ["S", 0.8333, 0.331, 0.9927], ["S", 0.8336, 0.331, 0.1146], ["Mo", 0.3331, 0.9985, 0.0543], ["S", 0.9991, 0.665, 0.9929], ["S", 0.0005, 0.6628, 0.1151], ["Mo", 0.1672, 0.1643, 0.0548], ["S", 0.8356, 0.8315, 0.9945], ["S", 0.8339, 0.8317, 0.1158], ["Mo", 0.3347, 0.4979, 0.0536], ["S", 0.0008, 0.1636, 0.9935], ["S", 0.999, 0.1648, 0.1149], ["Mo", 0.4996, 0.8311, 0.0533], ["S", 0.1676, 0.4979, 0.9922], ["S", 0.1691, 0.5003, 0.1128], ["Mo", 0.5006, 0.3313, 0.0547], ["S", 0.1665, 0.9979, 0.9937], ["S", 0.1675, 0.9984, 0.1158], ["Mo", 0.6676, 0.6643, 0.0546], ["S", 0.3341, 0.33, 0.9934], ["S", 0.3335, 0.3325, 0.1156], ["Mo", 0.8328, 0.9974, 0.0544], ["S", 0.5006, 0.6636, 0.9935], ["S", 0.5004, 0.6657, 0.1148], ["Mo", 0.6662, 0.1641, 0.0538], ["S", 0.3335, 0.8331, 0.9926], ["S", 0.3329, 0.8313, 0.1145], ["Mo", 0.8338, 0.4976, 0.0539], ["S", 0.4994, 0.1651, 0.9934], ["S", 0.5003, 0.1644, 0.1152], ["Mo", 0.0012, 0.8309, 0.055], ["S", 0.6667, 0.4976, 0.9936], ["S", 0.6684, 0.498, 0.1153], ["Mo", 0.0002, 0.331, 0.0535], ["S", 0.6673, 0.9979, 0.9928], ["S", 0.6644, 0.9968, 0.1145], ["Al", 0.168, 0.9209, 0.3769], ["Al", 0.2165, 0.0359, 0.6663], ["O", 0.1952, 0.7893, 0.3999], ["O", 0.5538, 0.5933, 0.5933], ["O", 0.7843, 0.0616, 0.2212], ["O", 0.6125, 0.3726, 0.5759], ["O", 0.1183, 0.28, 0.5945], ["Ga", 0.581, 0.9816, 0.7839], ["O", 0.3728, 0.5826, 0.3521], ["O", 0.3698, 0.5704, 0.4507], ["Ga", 0.8493, 0.8087, 0.3932], ["O", 0.2317, 0.0742, 0.8024], ["O", 0.5078, 0.812, 0.2395], ["O", 0.633, 0.1055, 0.5062], ["O", 0.4657, 0.8406, 0.3331], ["Ga", 0.1125, 0.1147, 0.436], ["O", 0.6258, 0.5692, 0.5024], ["O", 0.1462, 0.7738, 0.7914], ["O", 0.8406, 0.5558, 0.5256], ["Ga", 0.2625, 0.7057, 0.8086], ["Ga", 0.5971, 0.567, 0.6592], ["O", 0.1427, 0.6377, 0.4866], ["O", 0.9431, 0.0136, 0.4018], ["Ga", 0.0926, 0.7796, 0.2898], ["Ga", 0.8007, 0.5255, 0.3487], ["O", 0.7758, 0.5996, 0.6334], ["O", 0.7504, 0.1664, 0.7845], ["O", 0.081, 0.7643, 0.5839], ["O", 0.394, 0.6509, 0.5435], ["O", 0.9064, 0.3127, 0.2914], ["O", 0.2623, 0.9505, 0.3165], ["O", 0.1442, 0.2931, 0.4224], ["Ga", 0.6811, 0.2791, 0.6127], ["O", 0.998, 0.8298, 0.3478], ["Ga", 0.7842, 0.0263, 0.3989], ["Al", 0.4022, 0.1222, 0.7794], ["O", 0.4409, 0.0036, 0.8056], ["O", 0.7089, 0.3297, 0.3553], ["Ga", 0.3561, 0.0163, 0.5737], ["Ga", 0.518, 0.4376, 0.778], ["O", 0.373, 0.0971, 0.7098], ["Al", 0.4772, 0.7075, 0.6046], ["O", 0.3508, 0.4466, 0.6759], ["O", 0.5273, 0.1002, 0.6163], ["O", 0.8953, 0.7834, 0.4618], ["O", 0.4462, 0.8316, 0.4499], ["O", 0.9829, 0.0099, 0.7755], ["O", 0.8575, 0.7946, 0.571], ["O", 0.0758, 0.5305, 0.5907], ["Ga", 0.0213, 0.4962, 0.2686], ["Ga", 0.8737, 0.0928, 0.8109], ["O", 0.3542, 0.8759, 0.5334], ["Ga", 0.0617, 0.8913, 0.8111], ["O", 0.4033, 0.1237, 0.5116], ["O", 0.0648, 0.8274, 0.2252], ["O", 0.915, 0.4534, 0.7655], ["Ga", 0.1725, 0.3108, 0.6646], ["O", 0.8265, 0.2089, 0.4187], ["Al", 0.7202, 0.5938, 0.5646], ["Ga", 0.676, 0.2489, 0.4229], ["O", 0.373, 0.5414, 0.2445], ["Ga", 0.4874, 0.7491, 0.3939], ["Al", 0.1674, 0.7046, 0.63], ["Ga", 0.7702, 0.5705, 0.4573], ["O", 0.3217, 0.6904, 0.6396], ["Ga", 0.1697, 0.1952, 0.778], ["O", 0.9058, 0.7291, 0.7736], ["O", 0.1339, 0.5237, 0.8345], ["O", 0.614, 0.6284, 0.8051], ["O", 0.6561, 0.5026, 0.2847], ["O", 0.5739, 0.1034, 0.2854], ["Ga", 0.0013, 0.6464, 0.7459], ["O", 0.0573, 0.4095, 0.2129], ["Al", 0.3263, 0.7219, 0.498], ["Ga", 0.4568, 0.0039, 0.4731], ["O", 0.7328, 0.2774, 0.6882], ["O", 0.6801, 0.8321, 0.3971], ["Al", 0.2562, 0.4705, 0.4003], ["Al", 0.7388, 0.216, 0.3175], ["O", 0.5509, 0.9537, 0.7093], ["Al", 0.8694, 0.2389, 0.672], ["O", 0.8959, 0.0824, 0.8807], ["Ga", 0.2047, 0.1978, 0.5532], ["Al", 0.0141, 0.3563, 0.5706], ["Ga", 0.02, 0.6142, 0.5387], ["O", 0.5709, 0.2953, 0.7819], ["O", 0.3362, 0.3593, 0.786], ["O", 0.6417, 0.5276, 0.7228], ["O", 0.5353, 0.7037, 0.6789], ["O", 0.617, 0.8904, 0.6031], ["O", 0.998, 0.8703, 0.8772], ["Ga", 0.446, 0.5349, 0.5092], ["Ga", 0.2187, 0.3928, 0.2262], ["O", 0.2826, 0.9069, 0.644], ["Ga", 0.643, 0.9778, 0.2687], ["Ga", 0.9469, 0.2102, 0.2392], ["O", 0.1873, 0.6606, 0.2824], ["Ga", 0.6836, 0.9985, 0.5416], ["O", 0.7824, 0.829, 0.7062], ["O", 0.8524, 0.0718, 0.6807], ["O", 0.0445, 0.2615, 0.7927], ["Al", 0.5931, 0.7605, 0.8366], ["O", 0.8442, 0.2582, 0.6033], ["O", 0.0346, 0.671, 0.677], ["Ga", 0.4386, 0.9948, 0.337], ["O", 0.4423, 0.7652, 0.8205], ["O", 0.1481, 0.1515, 0.6995], ["Ga", 0.3633, 0.6744, 0.288], ["O", 0.2626, 0.1128, 0.6024], ["O", 0.2358, 0.0718, 0.4125], ["O", 0.9005, 0.5407, 0.4162], ["O", 0.0413, 0.3525, 0.6957], ["Al", 0.9524, 0.9897, 0.7054], ["O", 0.7021, 0.9143, 0.7979], ["O", 0.7506, 0.0613, 0.3309], ["Al", 0.0014, 0.3262, 0.4395], ["O", 0.6582, 0.7897, 0.8992], ["Ga", 0.6732, 0.9024, 0.6759], ["Al", 0.9042, 0.896, 0.5134], ["O", 0.0313, 0.9129, 0.666], ["O", 0.5139, 0.0794, 0.4038], ["O", 0.3658, 0.3417, 0.5213], ["O", 0.7916, 0.9617, 0.5022], ["Al", 0.515, 0.3088, 0.5153], ["O", 0.0754, 0.0646, 0.5085], ["O", 0.7227, 0.6113, 0.3869], ["O", 0.1137, 0.2111, 0.2405], ["Al", 0.0825, 0.6252, 0.4208], ["Al", 0.7356, 0.3081, 0.7582], ["O", 0.2212, 0.5867, 0.7472], ["Al", 0.9451, 0.7567, 0.6263], ["O", 0.93, 0.5867, 0.2939], ["O", 0.6319, 0.3586, 0.4613], ["Al", 0.0663, 0.4226, 0.7691], ["O", 0.9979, 0.3414, 0.5052], ["Al", 0.7432, 0.6998, 0.754], ["Al", 0.4498, 0.0101, 0.6748], ["O", 0.1005, 0.4814, 0.3996], ["Ga", 0.345, 0.6028, 0.6977], ["H", 0.5765, 0.5141, 0.2929], ["H", 0.7081, 0.5693, 0.2574], ["H", 0.1115, 0.9282, 0.2228], ["H", 0.5269, 0.7737, 0.2085], ["H", 0.8136, 0.9994, 0.894], ["H", 0.9895, 0.9519, 0.8856], ["H", 0.7288, 0.7637, 0.9048], ["H", 0.0828, 0.5024, 0.8669]]}, "structure_after_r2scan": {"lattice_angstrom": [[11.0, 0.0, 0.0], [-5.5, 9.526, 0.0], [0.0, 0.0, 25.512]], "sites_fractional": [["Mo", 0.1338, 0.6932, 0.0591], ["S", 0.8003, 0.3577, 0.9992], ["S", 0.8016, 0.3585, 0.122], ["Mo", 0.3006, 0.0257, 0.0608], ["S", 0.9657, 0.6919, 0.9986], ["S", 0.9674, 0.6903, 0.1213], ["Mo", 0.1323, 0.19, 0.0615], ["S", 0.8021, 0.8583, 0.0002], ["S", 0.8003, 0.8581, 0.1221], ["Mo", 0.2995, 0.5256, 0.0608], ["S", 0.9677, 0.1914, 0.9997], ["S", 0.9647, 0.1907, 0.1214], ["Mo", 0.467, 0.859, 0.0599], ["S", 0.1342, 0.5251, 0.9984], ["S", 0.1334, 0.5296, 0.1202], ["Mo", 0.4675, 0.3583, 0.0618], ["S", 0.1334, 0.0252, 0.9998], ["S", 0.1335, 0.0236, 0.1226], ["Mo", 0.6339, 0.6912, 0.0606], ["S", 0.3, 0.3573, 0.0006], ["S", 0.2976, 0.3582, 0.1228], ["Mo", 0.7997, 0.0244, 0.0606], ["S", 0.4659, 0.6904, 0.9997], ["S", 0.4672, 0.6926, 0.121], ["Mo", 0.634, 0.1913, 0.0607], ["S", 0.3014, 0.8608, 0.9985], ["S", 0.2999, 0.858, 0.1214], ["Mo", 0.8007, 0.5246, 0.0603], ["S", 0.4675, 0.1931, 1.0], ["S", 0.4679, 0.191, 0.1224], ["Mo", 0.9676, 0.8579, 0.061], ["S", 0.6325, 0.5237, 0.9997], ["S", 0.6358, 0.5259, 0.1222], ["Mo", 0.9676, 0.359, 0.0603], ["S", 0.6342, 0.0254, 0.9989], ["S", 0.6329, 0.024, 0.1218], ["Al", 0.1851, 0.8908, 0.3772], ["Al", 0.2185, 0.0363, 0.6638], ["O", 0.2168, 0.7571, 0.3937], ["O", 0.5528, 0.5913, 0.5888], ["O", 0.8114, 0.036, 0.2281], ["O", 0.6151, 0.3752, 0.5766], ["O", 0.1219, 0.2799, 0.5954], ["Ga", 0.5858, 0.9784, 0.7795], ["O", 0.3843, 0.5668, 0.349], ["O", 0.3899, 0.5646, 0.4455], ["Ga", 0.8621, 0.7867, 0.3902], ["O", 0.2351, 0.0742, 0.8001], ["O", 0.5194, 0.8071, 0.2393], ["O", 0.6351, 0.1048, 0.4975], ["O", 0.483, 0.8276, 0.3339], ["Ga", 0.1299, 0.0917, 0.4352], ["O", 0.6178, 0.5369, 0.501], ["O", 0.1493, 0.7762, 0.787], ["O", 0.8439, 0.5452, 0.5262], ["Ga", 0.2667, 0.7104, 0.8047], ["Ga", 0.593, 0.5641, 0.6559], ["O", 0.152, 0.6345, 0.4852], ["O", 0.9602, 0.9922, 0.4015], ["Ga", 0.1099, 0.7588, 0.2889], ["Ga", 0.8176, 0.5016, 0.3489], ["O", 0.7754, 0.6012, 0.6324], ["O", 0.755, 0.1647, 0.7807], ["O", 0.0821, 0.7669, 0.5812], ["O", 0.3948, 0.6521, 0.5401], ["O", 0.9338, 0.2917, 0.2947], ["O", 0.2795, 0.9374, 0.3168], ["O", 0.1678, 0.2727, 0.4204], ["Ga", 0.6877, 0.2825, 0.6114], ["O", 0.0154, 0.8056, 0.3489], ["Ga", 0.796, 0.9993, 0.4068], ["Al", 0.4056, 0.1231, 0.7764], ["O", 0.4451, 0.0022, 0.7997], ["O", 0.7352, 0.3096, 0.3597], ["Ga", 0.364, 0.0277, 0.571], ["Ga", 0.5232, 0.4402, 0.7771], ["O", 0.3762, 0.0988, 0.7069], ["Al", 0.4791, 0.7081, 0.6009], ["O", 0.3574, 0.4533, 0.6741], ["O", 0.5325, 0.103, 0.6137], ["O", 0.8968, 0.7638, 0.4616], ["O", 0.4721, 0.8349, 0.453], ["O", 0.9855, 0.0131, 0.7726], ["O", 0.8529, 0.7876, 0.5671], ["O", 0.0853, 0.5364, 0.5875], ["Ga", 0.0428, 0.4745, 0.2694], ["Ga", 0.8776, 0.0937, 0.8098], ["O", 0.3503, 0.8846, 0.5279], ["Ga", 0.0638, 0.8913, 0.8079], ["O", 0.4164, 0.1381, 0.5107], ["O", 0.0738, 0.8174, 0.2281], ["O", 0.9181, 0.4539, 0.763], ["Ga", 0.1795, 0.313, 0.6645], ["O", 0.8451, 0.1883, 0.4229], ["Al", 0.7211, 0.5839, 0.5631], ["Ga", 0.6918, 0.226, 0.4287], ["O", 0.3942, 0.53, 0.2419], ["Ga", 0.4975, 0.7338, 0.395], ["Al", 0.1701, 0.7082, 0.6272], ["Ga", 0.7792, 0.552, 0.4553], ["O", 0.3253, 0.6948, 0.6363], ["Ga", 0.1726, 0.1958, 0.7768], ["O", 0.9084, 0.7319, 0.769], ["O", 0.139, 0.5299, 0.8315], ["O", 0.6197, 0.6298, 0.8046], ["O", 0.6743, 0.4715, 0.2836], ["O", 0.6035, 0.0922, 0.2861], ["Ga", 0.0024, 0.6461, 0.7428], ["O", 0.0785, 0.3871, 0.2141], ["Al", 0.3343, 0.7323, 0.4962], ["Ga", 0.4441, 0.0094, 0.4675], ["O", 0.7367, 0.2772, 0.6864], ["O", 0.6902, 0.8053, 0.3965], ["Al", 0.2741, 0.4522, 0.3973], ["Al", 0.7658, 0.1973, 0.3217], ["O", 0.5559, 0.9539, 0.7043], ["Al", 0.8759, 0.2428, 0.6693], ["O", 0.8982, 0.0855, 0.8796], ["Ga", 0.2017, 0.1971, 0.5514], ["Al", 0.0254, 0.3614, 0.5689], ["Ga", 0.0275, 0.6197, 0.5354], ["O", 0.5753, 0.2964, 0.7794], ["O", 0.3403, 0.3594, 0.7829], ["O", 0.6397, 0.5324, 0.7206], ["O", 0.5399, 0.7086, 0.6726], ["O", 0.6194, 0.8896, 0.5939], ["O", 0.9978, 0.866, 0.8733], ["Ga", 0.4467, 0.5313, 0.5092], ["Ga", 0.2465, 0.3767, 0.2202], ["O", 0.2857, 0.9092, 0.6412], ["Ga", 0.6656, 0.9588, 0.2739], ["Ga", 0.9752, 0.1891, 0.2415], ["O", 0.2057, 0.6468, 0.278], ["Ga", 0.6668, 0.9758, 0.5269], ["O", 0.784, 0.8337, 0.7039], ["O", 0.8574, 0.0744, 0.6749], ["O", 0.0503, 0.265, 0.7925], ["Al", 0.5942, 0.7604, 0.8352], ["O", 0.855, 0.2719, 0.6014], ["O", 0.0361, 0.6721, 0.6738], ["Ga", 0.4593, 0.985, 0.3338], ["O", 0.4468, 0.7644, 0.8121], ["O", 0.1521, 0.1521, 0.698], ["Ga", 0.3814, 0.6608, 0.2857], ["O", 0.2648, 0.1154, 0.6006], ["O", 0.2432, 0.0228, 0.4231], ["O", 0.917, 0.5272, 0.4174], ["O", 0.0461, 0.3526, 0.6951], ["Al", 0.955, 0.9921, 0.7026], ["O", 0.7073, 0.9138, 0.7975], ["O", 0.7653, 0.0393, 0.3379], ["Al", 0.022, 0.3035, 0.4392], ["O", 0.6374, 0.7877, 0.8999], ["Ga", 0.6791, 0.9066, 0.6691], ["Al", 0.9059, 0.8859, 0.5088], ["O", 0.0323, 0.9144, 0.6627], ["O", 0.519, 0.0731, 0.401], ["O", 0.3628, 0.3392, 0.5206], ["O", 0.7906, 0.9503, 0.4907], ["Al", 0.5273, 0.3246, 0.5124], ["O", 0.0756, 0.0546, 0.5079], ["O", 0.737, 0.5894, 0.3844], ["O", 0.1449, 0.1963, 0.2401], ["Al", 0.0961, 0.601, 0.4188], ["Al", 0.7394, 0.3075, 0.7563], ["O", 0.2226, 0.5894, 0.7435], ["Al", 0.9448, 0.7568, 0.6235], ["O", 0.9499, 0.5636, 0.2951], ["O", 0.6465, 0.3476, 0.4602], ["Al", 0.0708, 0.4245, 0.7675], ["O", 0.0297, 0.3331, 0.5045], ["Al", 0.7446, 0.704, 0.7518], ["Al", 0.4529, 0.0117, 0.6719], ["O", 0.1149, 0.4575, 0.3997], ["Ga", 0.3505, 0.6105, 0.6949], ["H", 0.5925, 0.4817, 0.289], ["H", 0.7259, 0.5312, 0.2543], ["H", 0.1061, 0.9168, 0.23], ["H", 0.5365, 0.7731, 0.2067], ["H", 0.8151, 0.0052, 0.894], ["H", 0.9988, 0.9496, 0.8858], ["H", 0.701, 0.7586, 0.9129], ["H", 0.108, 0.5027, 0.8669]]}, "definitions": "The barrier for holes is the channel's valence edge less the insulator's, and that for electrons is the insulator's conduction edge less the channel's. By our own rule, the glass's valence edge passes over one filled level for every 20 anions, which in oxides usually puts it 0.2 to 0.7 eV under the highest, and with nitrogen can put it further. Its conduction edge passes over up to as many empty levels that are spread over fewer than ten atoms.", "run_times": ["r²SCAN and HSE06 on the channel in our DFT code, 2 runs (3 to 12 atoms): 8 to 30 s each on 16 vCPUs (AMD EPYC, Intel Xeon).", "melt, quench and vibrations of the glass with PET-MAD, 6 runs (125 atoms): 1,431 to 3,516 s each on 4 vCPUs (AMD EPYC, Intel Xeon).", "r²SCAN relaxation of the glass in our DFT code, 6 runs (125 atoms): 185 to 654 s each on 16 vCPUs (AMD EPYC, Intel Xeon).", "levels of the glass in our DFT code, once with HSE06 and twice with dielectric-dependent PBE0, 6 runs (125 atoms): 289 to 630 s each on 16 vCPUs (AMD EPYC, Intel Xeon).", "melt and quench of the film with PET-MAD, 16 runs (147 atoms): 2,215 to 3,009 s each on 4 vCPUs (AMD EPYC).", "relaxation of the sheet on the film with PET-MAD and D3, 16 runs (183 atoms): 546 to 911 s each on 4 vCPUs (AMD EPYC).", "r²SCAN+rVV10 relaxation of the stack in our DFT code, 16 runs (183 atoms): 69 to 355 s each on 16 vCPUs (AMD EPYC, Intel Xeon)."]}